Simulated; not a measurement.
{"formula": "V2BrCl3", "space_group": "C2/m", "property": "electric field gradients and quadrupole couplings", "method": {"name": "r²SCAN+U+rVV10 (U = 1 eV on V)", "program": "dft", "known_error": "In our tests on 74 crystals, none a known magnet or with a U, 83 quadrupole couplings lay typically 10% from the measured ones, but small ones can be far off, and in four salts with nearly degenerate d orbitals Fe's Mössbauer splittings were mostly 1.6 to 3 times too large."}, "notes": ["The gradients are for atoms at rest. Vzz is the tensor's principal value of largest size. A coupling is the size of eQVzz/h, for the isotope's tabulated quadrupole moment Q (Stone, IAEA, INDC(NDS)-0833, 2021). A site's number counts its element's sites in the structure's order.", "The gradients are those of the magnetic state, whose order, uneven filling of the orbitals or slight distortion can give a site a gradient or an asymmetry that the structure's symmetry forbids. Where it makes a site's atoms differ, the largest is given. An NQR line leaves out the hyperfine field of that order, which would split it.", "The remaining notes are on the crystal's structure and ground state.", "A non-collinear magnetic order, of which none was calculated, may be lower.", "In our tests on five chlorides and bromides, the gap in r²SCAN with a U was up to 1.5 eV too narrow.", "r²SCAN+U+rVV10 can choose the wrong magnetic order, or give one to a crystal that really has none."], "caution": "Some of these results are doubtful; see the notes after them.", "structure": {"cell": {"a": 15.689, "b": 3.677, "c": 12.417, "beta": 130.02}, "sites": [["V", "4i", 0.2488, 0, 0.1235], ["V", "4i", 0.2498, 0, 0.6223], ["Br", "4i", 0.12, 0, 0.1896], ["Cl", "4i", 0.1376, 0, 0.7013], ["Cl", "4i", 0.3657, 0, 0.5488], ["Cl", "4i", 0.3644, 0, 0.0518]], "relaxed_in": "r²SCAN+U+rVV10 (U = 1 eV on V)", "starting_structure": "a calculated one from the Alexandria database"}, "values": {"sites": {"V1": {"Vzz_1e21_V_per_m2": 0.48, "asymmetry": 0.43, "isotope": "51V", "quadrupole_coupling_size_MHz": 0.607, "highest_NQR_line_MHz": 0.128}, "V2": {"Vzz_1e21_V_per_m2": -0.31, "asymmetry": 0.85, "isotope": "51V", "quadrupole_coupling_size_MHz": 0.385, "highest_NQR_line_MHz": 0.076}, "Br": {"Vzz_1e21_V_per_m2": -0.52, "asymmetry": 0.25, "isotope": "79Br", "quadrupole_coupling_size_MHz": 3.92, "highest_NQR_line_MHz": 1.98}, "Cl1": {"Vzz_1e21_V_per_m2": -2.5, "asymmetry": 0.3, "Vzz_axis": "at 56° to its shortest bond (to V)", "isotope": "35Cl", "quadrupole_coupling_size_MHz": 4.93, "highest_NQR_line_MHz": 2.5}, "Cl2": {"Vzz_1e21_V_per_m2": -2.0, "asymmetry": 0.71, "Vzz_axis": "at 51° to its shortest bond (to V)", "isotope": "35Cl", "quadrupole_coupling_size_MHz": 3.95, "highest_NQR_line_MHz": 2.13}, "Cl3": {"Vzz_1e21_V_per_m2": -2.48, "asymmetry": 0.33, "Vzz_axis": "at 59° to its shortest bond (to V)", "isotope": "35Cl", "quadrupole_coupling_size_MHz": 4.9, "highest_NQR_line_MHz": 2.49}}}, "ground_state": {"method": "r²SCAN+U+rVV10", "program": "dft", "energy_above_hull_meV_per_atom": 7, "magnetic_order": "antiferromagnetic"}, "notes_on_the_results": {"notes": ["By Löwdin's projections, Cl1's p orbital along the axis of Vzz holds 1.87 electrons, and the two across it 1.82 each on average; Cl2's p orbital along the axis of Vzz holds 1.86 electrons, and the two across it 1.82 each on average; Cl3's p orbital along the axis of Vzz holds 1.87 electrons, and the two across it 1.82 each on average. These counts move charge from anions to cations, so they compare only between sites with like neighbours, and to about 0.03 electron. In our tests an imbalance of under 0.2 electron followed the gradient poorly.", "Where the asymmetry is near 1, Vzz's sign and axis say little."]}, "run_times": {"this_property": ["r²SCAN+U+rVV10 single point with electric field gradients (12 atoms, 135 k-points, spin-polarised): 32 s on 16 vCPUs (Intel Xeon).", "r²SCAN+U+rVV10 single point (12 atoms, 135 k-points, spin-polarised): 59 s on 16 vCPUs (Intel Xeon).", "Together these used 24 vCPU-minutes."]}}